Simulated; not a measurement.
{"film": "amorphous InGaZnO₄", "defect": "one added Cl", "series": "Added Cl atoms in amorphous InGaZnO₄, from site to site", "method": "Plane-wave PAW DFT in our DFT code, at the one k-point (¼, ¼, ¼) and at the film's own fixed lattice. r²SCAN found the structures, with the middle of a smooth cutoff at 330 eV in the searches and then at 540 eV. HSE06, DD-PBE0 and HISS are single points at those structures, at 510 eV. DD-PBE0 has 1/ε∞ = 0.276 of exact exchange, by the film's calculated ε∞, and HISS is a double range-separated hybrid. An even number of electrons was relaxed without spin, and then tested for a lower magnetic state in r²SCAN, but not in the hybrids. \"HSE06, relaxed\" is no single point, but has each structure converged again in HSE06. At each charge DFT relaxed starting structures about the site. Where a first round of those gave a form of the wanted sort, with an even number of electrons, a learned potential proposed more. The lowest form of that sort was taken, which needn't be the lowest in the cell. Where hops were searched, it then settled, step by step, into any lower minimum that it reaches with its charge kept, either over less than 0.2 eV or, if that minimum is no hop away, by a way no higher than its lowest hop. The film wasn't annealed about it. Only the ion Cl⁻ was searched, between the film's atoms or in the place of an O that it pushes out. The first starts lay within about 3.5 Å of the chosen O, and were followed wherever they relaxed to. A formation energy has the Fermi level at the same method's conduction edge, counts Cl from ½Cl₂ at rest, and has Kumagai and Oba's correction for a charge's images. The edges are from a 2×2×2 mesh through Γ. Electrons that spread over more than a quarter of the atoms are the band's, and give no value. Atoms' charges and spins, lengths and harmonic wavenumbers are r²SCAN's, the last with all but the defect's own atoms held. A free energy adds the ideal gases, those atoms' modes and an O₂'s spin states, less the chosen O's three modes for each O of the film that those atoms include or replace, and no other change in the film's vibrations or edges. To see whether the glass itself had relaxed, each of r²SCAN's forms was undone and relaxed, which can miss a gain. A form one hop away wasn't, and may include one. It's the end of a hop that was recorded, and others may end lower. In, Ga and Zn count as bonded to O, F or N within 2.65, 2.35 and 2.5 Å, and to Cl within 0.35 more. Two anions are bonded within 2.1 Å, or 2.3 with Cl. A metal's count of O leaves out an added O₂. Its bond to O is broken or made if it passes that length by 0.15 Å on both sides. Coordinates are in Å from the middle of the defect's anions, or from the O that has most of a lone hole, as are a form's distances to the chosen site and to other forms. The film's change leaves out any atom that is added or taken out, with its bonds.", "film's_making": "The film is modelled by 8 cubic, periodic and stoichiometric cells of 168 atoms, with no surface and no hydrogen of their own. A learned potential cooled each from a melt, at 10 K/ps from 1,900 to 700 K, at no pressure. r²SCAN relaxed the cells to zero pressure, though a cube keeps a shear stress of about 1 GPa, and aged them: it put a vacancy (neutral, and +2) or a proton at each O, or a hydride beside each metal atom, relaxed, undid that and relaxed again, and kept any form that was over 0.04 eV lower with no O–O or metal–metal bond. A wider search can still find lower ones. A sputtered or ALD film isn't made so, and its structure may differ.", "known_errors": "At 30 sites of ten such defects in three compositions, r²SCAN's search was repeated with up to twice the starts and other random shakes. Of their 55 forms, 51 kept their energy within 0.05 eV. The other four differed by 0.3 to 0.5 eV (20 to 35% of r²SCAN's mean gap), two each way, so a search can miss a lower form. In cells four times as large, relaxed again in r²SCAN at the lower cutoff and with no new search, 55 formation energies moved by 0.13 eV, and 39 levels by 0.12 (root mean squares; both about 9% of that gap). Those of charged added O, of two holes and of two trapped electrons moved by up to 0.5. At the same structures, 16 r²SCAN levels differed in VASP by 0.04 eV, and 47 formation energies by 0.08 (root mean squares; 3 and 6% of that gap).", "lab_check": "No energy or level of this defect in an amorphous film was compared with a measurement, so those and their trends with composition are unchecked. In crystals, the enthalpies of making ZnCl₂, GaCl₃ and InCl₃ from their metals' oxides and Cl₂, with O₂ given off, were compared with measured ones, at 298 K and with r²SCAN's harmonic modes. HSE06's were 0.06 eV off for each Cl (a root mean square; 25% of these small enthalpies), within our bar of 0.2 eV, r²SCAN's 28%, DD-PBE0's 24% and HISS's 9%. HSE06's changes between metals were off by 12% of the measured changes, within our bar of 50%. None has dispersion, which would lower these open crystals, so errors may cancel there. HSE06's gap of amorphous InGaZnO₄ is 21% under measured ones, and DD-PBE0's and HISS's are 8 to 9% over.", "cell": {"atoms": "In24 Ga24 Zn24 O96", "side_Å": 12.92, "film's_density_g/cm³": 5.84}, "site": "cell 8, site 155, an O that was chosen at random, apart from its cell's others, though its defect then led to a lower form of the cell", "cell's_gap_eV": {"r²SCAN": 1.48, "HSE06": 2.57, "DD-PBE0": 3.52, "HISS": 3.52, "HSE06, relaxed": 2.64}, "calculated_static_permittivity_in_the_correction": 13.1, "charges": [{"charge": "−1", "starting_structures": "45", "it_is": "a chloride ion", "its_anions": [{"atom": "Cl", "its_metals_(and_how_many_O_each_has)": "In at 2.51 Å (5 O), Zn at 2.65 Å (4 O), Zn at 2.67 Å (4 O), In at 2.77 Å (5 O)", "Bader_charge_e": -0.68}], "from_the_chosen_site_Å": 3.37, "film's_change": {"furthest_move": "O by 1.77 Å", "move_over_0.5_Å": "10 O, 3 In, 5 Zn and 1 Ga", "bonds_broken": "7 In–O, 3 Ga–O and 5 Zn–O", "bonds_made": "5 In–O, 2 Ga–O and 6 Zn–O"}, "atoms_within_3.5_Å_xyz": "Cl 0.00 0.00 0.00; In 0.24 2.41 0.68; Zn -0.26 -2.38 -1.14; Zn 2.63 -0.03 0.50; In 0.22 -1.59 2.26; O -0.79 -2.60 0.66; O -2.99 -0.03 -0.17; O 2.09 1.68 1.36; O 2.66 -0.72 -1.30; Ga -2.34 -0.01 -1.96; O -0.76 0.23 -2.96; O 1.61 2.66 -1.04; O -2.00 -1.91 -1.80; O 2.34 -1.08 2.13; O -1.81 -0.94 2.65; O -1.78 2.85 0.34; In 1.39 -0.23 -3.13", "its_own_atoms'_wavenumbers_cm⁻¹": [281, 185, 153], "formation_energy_eV": {"r²SCAN": -1.02, "HSE06": -0.92, "DD-PBE0": -1.39, "HISS": -1.59, "HSE06, relaxed": -0.95}, "of_which_the_images'_correction_in_r²SCAN_eV": 0.12, "to_add_for_a_free_energy_eV": {"against": "1 bar of Cl₂"}}], "notes": ["Adding this defect and undoing it lowered the cell by 0.11 eV in r²SCAN, so the search began again from the lower cell, in which the chosen O may have moved, and all values are counted from that.", "At charge −1, this is the form into which it settled while its hops were searched, 0.10 eV under the first search's lowest in r²SCAN."], "note_on_the_runs": "A run of rough relaxations has up to four, with the time of all and the steps of the longest.", "run_times": ["rough r²SCAN relaxations of a search, in our DFT code, 32 runs (168 to 169 atoms): 52 to 2,411 s each on 4 vCPUs (AMD EPYC, Intel Xeon).", "relaxations with a learned potential, and not DFT, 2 runs (169 atoms): 7 to 8 s each on one shared H100.", "r²SCAN relaxation and single point, in our DFT code, 5 runs (168 to 169 atoms): 164 to 693 s each on 8 vCPUs (AMD EPYC, Intel Xeon).", "single points in HSE06, DD-PBE0, HISS, with the search for lower states, in our DFT code, 3 runs (168 to 169 atoms): 42 to 70 s each on one H100.", "HSE06 relaxation and single point, in our DFT code, 3 runs (168 to 169 atoms): 22 to 29 s each on one H100.", "r²SCAN force constants by finite differences, in our DFT code, 4 runs (168 to 169 atoms): 275 to 780 s each on 8 vCPUs (AMD EPYC, Intel Xeon).", "the molecule Cl₂ in each method, with its modes, in our DFT code (2 atoms): 143 s on 8 vCPUs (AMD EPYC).", "rough r²SCAN relaxations of a search, in our DFT code (168 atoms): 45 s on 8 vCPUs (AMD EPYC).", "single points in r²SCAN, HSE06, DD-PBE0, HISS, with the search for lower states, in our DFT code (168 atoms): 130 s on one H100.", "single points in HSE06, with the search for lower states, in our DFT code (168 atoms): 44 s on one H100.", "r²SCAN relaxation and single point, in our DFT code (168 atoms): 18 s on one H100."]}